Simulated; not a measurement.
{"material": "amorphous Si₄₁Ge₁₇Te₄₂", "nominal_atomic_percent": {"Ge": 17.0, "Si": 41.0, "Te": 42.0}, "how_its_cells_were_made": "A learned potential (a NEP) cooled 6 melts of about 100 atoms (starting temperature 1200 K) at 0.7 K/ps, under 0.3 GPa, and another, PET-MAD, annealed them. VASP, in r²SCAN+rVV10 without spin, then relaxed each glass's atoms and volume at 0 K. The melts were cooled under a load, which was chosen to bring six trial glasses near their measured densities. So fast a quench leaves more disorder than a real glass has, and the composition may really crystallise or unmix.", "cell": "Number 3 of 6. One cell's values scatter about the glass's.", "atoms_in_the_cell": {"Ge": 17, "Si": 41, "Te": 42}, "structure": {"method": "A learned potential's quench, last relaxed in r²SCAN+rVV10 by our DFT code.", "cubic_cell_side_angstrom": 14.335, "positions_angstrom": {"Ge": [[12.52, 13.34, 5.76], [14.07, 13.04, 12.71], [3.96, 6.4, 1.71], [8.84, 2.73, 6.78], [2.64, 8.44, 10.06], [11.95, 13.91, 11.65], [5.78, 11.23, 6.37], [12.95, 0.82, 9.76], [4.38, 9.11, 6.53], [6.36, 9.13, 9.85], [0.83, 6.98, 5.66], [6.54, 3.43, 2.57], [4.1, 11.83, 11.97], [10.09, 12.4, 11.02], [3.12, 14.08, 3.31], [13.97, 9.15, 1.53], [0.57, 1.96, 10.75]], "Si": [[6.55, 1.49, 1.11], [1.39, 2.12, 7.3], [9.71, 7.93, 11.77], [1.22, 1.53, 0.12], [14.12, 7.22, 7.85], [9.37, 11.38, 4.65], [9.2, 4.56, 10.06], [10.11, 14.24, 1.66], [11.92, 1.2, 4.73], [12.1, 7.78, 11.96], [4.74, 3.33, 4.19], [0.47, 9.08, 9.21], [13.06, 5.78, 11.14], [11.5, 4.83, 9.67], [5.26, 7.76, 4.78], [14.17, 14.03, 0.68], [10.33, 11.93, 1.36], [0.41, 5.69, 9.46], [9.66, 2.3, 12.94], [5.76, 8.45, 12.06], [13.21, 9.62, 10.91], [14.23, 4.83, 12.94], [9.77, 0.85, 3.83], [8.56, 0.75, 0.1], [0.39, 3.46, 8.91], [12.34, 10.91, 2.28], [2.81, 2.14, 3.66], [2.46, 6.09, 10.37], [9.82, 11.62, 13.38], [12.45, 7.84, 0.05], [3.13, 0.63, 13.38], [3.55, 1.2, 7.3], [11.88, 1.57, 13.06], [14.04, 2.54, 12.88], [9.16, 9.35, 13.55], [8.62, 5.85, 11.95], [12.12, 0.83, 0.91], [2.54, 0.63, 11.07], [12.45, 2.93, 8.68], [2.04, 9.11, 5.91], [4.58, 8.04, 8.64]], "Te": [[8.34, 13.83, 5.52], [3.25, 13.43, 5.94], [8.2, 11.09, 2.46], [2.47, 5.1, 12.68], [1.04, 10.85, 7.48], [6.07, 5.94, 12.08], [7.64, 13.06, 13.24], [5.85, 11.56, 9.07], [8.66, 2.15, 10.61], [1.67, 12.6, 10.81], [11.61, 6.75, 7.92], [11.68, 10.12, 4.62], [0.98, 3.16, 5.1], [0.0, 14.23, 7.7], [12.6, 2.6, 2.65], [8.19, 5.17, 7.82], [4.51, 9.08, 2.68], [8.18, 9.72, 6.26], [5.19, 2.1, 13.38], [4.14, 5.52, 8.57], [10.14, 8.04, 1.14], [4.56, 1.05, 9.64], [2.22, 10.35, 3.66], [5.47, 2.68, 6.5], [8.85, 3.29, 3.92], [3.71, 5.71, 4.42], [13.2, 7.64, 3.91], [8.91, 8.67, 9.49], [2.18, 3.41, 1.57], [11.58, 3.28, 6.27], [6.69, 9.51, 14.1], [11.93, 11.13, 9.43], [3.31, 9.2, 12.51], [10.37, 13.69, 7.46], [7.69, 7.46, 4.32], [9.66, 4.62, 13.91], [14.13, 12.79, 2.88], [14.08, 10.51, 13.16], [3.37, 12.7, 0.08], [13.49, 5.63, 0.83], [6.67, 5.92, 1.7], [5.87, 14.21, 2.9]]}}, "density": {"method": "The volume that VASP's r²SCAN+rVV10 gave after the learned potential's quench.", "known_error": "It was about 4% under the measured density in 32 chalcogenide glasses and films.", "g_per_cm3": 4.37}, "thermal_conductivity": {"method": "Calculated by the harmonic theory of Allen and Feldman, in r²SCAN+rVV10 without spin, by our plane-wave PAW DFT code. That relaxed the cell's atoms again at its volume, to 0.003 eV/Å, and found its force constants by perturbation theory, at 300 eV and Γ. They were interpolated to 4×4×4 wavevectors, with the long-ranged forces of the Born charges. A mode's diffusivity sums its couplings to the others by the heat flux, and we gave that sum's delta function a Gaussian's standard deviation of 0.49 meV, which is four spacings of the lower half of the modes. The modes have Bose–Einstein statistics, and the structure is frozen at every temperature. Anharmonicity, the long free paths of sound waves, any electrons' heat and a film's interfaces are left out.", "known_error": "It usually reads low, and it failed its check on changes. For about 35 chalcogenide glasses and films at room temperature, it gave a median of about 0.75 of the measured value, and 0.6 to 1.15 for eight in ten. Most bulk selenides read about 0.7, as did Ge₂Sb₂Te₅, the best-measured film, while one laboratory's films and two Te-rich glasses mostly read high. It followed the changes among bulk Ge–Ga–Se glasses, but among like tellurides it did worse than assuming none. Other temperatures are unchecked, and many such glasses soften or crystallise below 600 K.", "at_300_k_w_per_m_k": 0.159, "along_x_y_and_z_at_300_k_w_per_m_k": [0.154, 0.154, 0.17], "by_temperature_w_per_m_k": {"100 K": 0.139, "150 K": 0.15, "200 K": 0.155, "250 K": 0.158, "300 K": 0.159, "400 K": 0.161, "500 K": 0.162, "600 K": 0.163}}, "dielectric_response": {"method": "Perturbation theory in r²SCAN+rVV10 by our DFT code, on one shifted k-point, with the ions' part from the harmonic modes at Γ. One soft mode can dominate that part in a cell.", "known_error": "These weren't checked against measurements, and defect levels in a quenched cell's gap can inflate them. In 99 chalcogenide cells the electronic constant was a median 6% above that of a method in VASP, and the static one 9%. In this cell, the program warned that the k-points may be too few for this response.", "electronic_dielectric_constant": 12.4, "static_dielectric_constant": 16.1, "mean_born_charges_e": {"Ge": 0.95, "Si": 0.86, "Te": -1.22}}, "run_times": ["r²SCAN+rVV10 relaxation, perturbation theory with a field and Allen–Feldman sums in our DFT code (100 atoms): 788 s on 16 vCPUs (AMD EPYC)."]}